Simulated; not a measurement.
{"formula": "C10H8MnO6", "space_group": "C2/c", "property": "relaxed structure and formation energy", "method": {"name": "r²SCAN+rVV10", "program": "dft", "known_error": "On molecular and organic crystals with hydrogen in our tests, none with a Hubbard U, it put 14 formation energies 0.1 eV per atom below their measured enthalpies, and made volumes 5% too small, on average. Its competing phases and elements may have used one too. Put on one zero, their energies agreed within 0.13 meV per atom in nine of ten, but about one magnetic run in fifty ended in another state."}, "notes": ["The hull is built from a list of measured and predicted phases of these elements, in the same method. Most of those were relaxed by a learned potential and then loosely by DFT, which in a few left the potential's cell as it was.", "In our tests the cohesive energies of 22 transition metals missed by 0.4 eV per atom on average, and a compound carries its elements' errors in proportion.", "The formation energy leaves out zero-point energy, which matters with so much hydrogen.", "An organic compound can lie far above the hull and still keep, since its bonds change only over high barriers.", "The groups are judged by their atoms' distances, and leave out bonds to metals.", "A label such as H1 counts that element's sites, in the structure's order.", "The formation energy is relative to antiferromagnetic δ-Mn (lower in r²SCAN+rVV10 than its usual form), H₂ molecules, graphite and O₂ molecules.", "Our list of phases has no other structure of this formula, so none was compared.", "Without a U, the gap in r²SCAN+rVV10 of a compound with moments on an open d shell can be several times too narrow.", "r²SCAN+rVV10 can choose the wrong magnetic order, or give one to a crystal that really has none."], "structure": {"cell": {"a": 16.601, "b": 8.506, "c": 7.215, "beta": 98.23}, "sites": [["Mn", "4e", 0, 0.0892, 0.25], ["H", "8f", 0.0469, 0.3945, 0.0245], ["H", "8f", 0.1336, 0.5066, 0.1258], ["H", "8f", 0.1465, 0.3256, 0.006], ["H", "8f", 0.2453, 0.1019, 0.7907], ["C", "8f", 0.1011, 0.1282, 0.6085], ["C", "8f", 0.1092, 0.3889, 0.0947], ["C", "8f", 0.1759, 0.1952, 0.5478], ["C", "8f", 0.1767, 0.2787, 0.3794], ["C", "8f", 0.2492, 0.168, 0.6644], ["O", "8f", 0.0313, 0.1619, 0.5206], ["O", "8f", 0.1051, 0.3041, 0.2648], ["O", "8f", 0.1093, 0.0363, 0.747]], "relaxed_in": "r²SCAN+rVV10", "before_relaxation": {"source": "a measured one from the Crystallography Open Database", "space_group": "C2/c", "cell": {"a": 16.769, "b": 8.465, "c": 7.446, "beta": 99.09}, "sites": [["Mn", "4e", 0, 0.0765, 0.25], ["H", "8f", 0.0537, 0.3945, 0.0325], ["H", "8f", 0.1311, 0.4889, 0.1315], ["H", "8f", 0.1425, 0.3276, 0.0264], ["H", "8f", 0.2488, 0.1185, 0.7742], ["C", "8f", 0.1019, 0.1311, 0.6065], ["C", "8f", 0.1084, 0.3838, 0.1008], ["C", "8f", 0.1766, 0.1959, 0.5457], ["C", "8f", 0.1771, 0.2748, 0.3798], ["C", "8f", 0.2494, 0.1723, 0.6625], ["O", "8f", 0.033, 0.1573, 0.5145], ["O", "8f", 0.1054, 0.2966, 0.2647], ["O", "8f", 0.1104, 0.0501, 0.7496]]}}, "values": {"formation_energy_eV_per_atom": -0.536, "energy_above_hull_meV_per_atom": 239, "cohesive_energy_eV_per_atom": 5.19, "band_gap_eV": 1.9, "gap_is_direct": true, "least_direct_gap_eV": 1.9, "density_g_per_cm3": 1.84, "volume_Å3_per_atom": 10.08, "magnetic_order": "antiferromagnetic", "kind_of_order_is_decided_in_this_method": true, "net_moment_μB_per_formula_unit": 0.0, "covalent_groups_of_non_metals_per_formula_unit": {"C10H8O6": 1}, "dimensions_of_bonding": 3, "is_polar": false, "nearest_neighbours_Å": {"H–C": 1.08, "C–O": 1.26, "C–C": 1.39, "Mn–O": 2.04}, "neighbours": {"Mn": "6 O (2 at 2.04, 2 at 2.11 and 2 at 2.52 Å) [2 more O at 2.80 Å]", "H1, H2, H3 and H4": "1 C at 1.08 to 1.09 Å", "C1": "2 O at 1.26 and 1.27 Å (122° apart) and 1 C at 1.49 Å", "C2": "3 H (1 at 1.08 and 2 at 1.09 Å) and 1 O at 1.43 Å", "C3": "3 C (1 at 1.40, 1 at 1.41 and 1 at 1.49 Å)", "C4": "1 O at 1.36 Å and 2 C at 1.39 and 1.41 Å", "C5": "1 H at 1.08 Å and 2 C at 1.39 and 1.40 Å (C–C–C 122°)", "O1 and O3": "1 C at 1.26 to 1.27 Å and 1 Mn at 2.04 to 2.11 Å (C–O–Mn 109 to 120°)", "O2": "2 C at 1.36 and 1.43 Å (117° apart) and 1 Mn at 2.52 Å"}, "shortest_distances_of_other_pairs_Å": {"Mn–C": 2.79, "Mn–Mn": 3.91}, "lowest_mixture_of_other_formulas": [{"formula": "H2O", "space_group": "R-3", "share_of_atoms": 0.44, "formation_energy_eV_per_atom": -1.067, "structure_is_from": "the Materials Project"}, {"formula": "C", "share_of_atoms": 0.387}, {"formula": "MnO(OH)", "space_group": "P2_1/c", "share_of_atoms": 0.107, "formation_energy_eV_per_atom": -1.754, "structure_is_from": "the Materials Project"}, {"formula": "MnCO3", "space_group": "R-3c", "share_of_atoms": 0.067, "formation_energy_eV_per_atom": -1.782, "structure_is_from": "the Materials Project"}], "energy_above_that_mixture_meV_per_atom": 239}, "measured": ["Measured at 153 K: a = 16.769 Å, b = 8.465 Å, c = 7.446 Å and β = 99.09° (Acta Crystallographica C, 2011; COD 2017958). The relaxed volume is 3.4% smaller. In the measured cell, the relaxed fractional coordinates put every atom but H within 0.12 Å of its measured place, and every H within 0.21 Å. A measured place of H is often rough, above all where it was found with X-rays, which hardly see H and put it too near the atom that it is bonded to."], "notes_on_the_results": {"notes": ["DFT reaches this structure both by itself and after a learned potential has taken the relaxation's first steps. No distortion of lower symmetry was looked for, except any that an order of spins or orbitals brings, so the crystal may be unstable against one.", "The band gap is direct, at the zone-boundary point k = (1, 0, −0.5). Here k is in the reciprocal axes of the conventional cell."]}, "run_times": {"relaxation_and_ground_state": ["The learned potential PET-OMat, first guess at the structure, which DFT may not use (50 atoms): 34 s on 4 vCPUs (AMD EPYC).", "r²SCAN+rVV10 single point, 16 runs (spin-polarised): from 9 s (50 atoms, 24 k-points, light settings) to 41 s (50 atoms, 80 k-points) on 16 vCPUs, summing to 5.4 min.", "r²SCAN+rVV10 relaxation, 3 runs (50 atoms, spin-polarised): from 12 s (24 k-points, 2 steps) to 57 s (18 k-points, 18 steps) on 16 vCPUs (AMD EPYC), summing to 97 s.", "r²SCAN+rVV10 single point with band energies, 3 runs (50 atoms, 80 k-points, spin-polarised): from 46 s (bands at 15 k-points) to 91 s (bands at 65 k-points) on 16 vCPUs (AMD EPYC), summing to 3.3 min.", "Together these used 2.8 vCPU-hours."]}}